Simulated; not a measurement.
{"formula": "Mg5CdS6", "space_group": "C2/m", "property": "point defect", "of": {"defect": "Mg vacancy", "site": ["Mg", "4g", 0, 0.3349, 0]}, "method": {"name": "r²SCAN supercell at one k-point, searched from several starting structures in PBEsol, corrected for its size, and set against HSE06's band edges", "program": "VASP 6.6.1, with our DFT code for the band edges and the permittivity, and pydefect 0.10.1 for the correction", "known_error": "This sort of defect wasn't checked systematically, but donors' levels deeper than 0.1 eV were 0.4 eV from measured ones on average, and anion vacancies' 0.6 eV; formation energies were 0.5 eV off for Schottky and Frenkel pairs, nearly all in halides, and a like calculation of neutral oxygen vacancies was 0.8 eV off."}, "notes": ["At a charge of 0 or above, the vacancy's holes can bond the anions around it in many ways. So further starting structures brought those anions together, or moved one towards the empty site. The most promising new structures, if any, were also relaxed in r²SCAN, and count where it finds them clearly lower. A still lower one isn't ruled out.", "The remaining notes are on the crystal's structure and ground state.", "The gap in r²SCAN is typically 20 to 30% too narrow, by our tests."], "values": {"host_band_gap_eV": 3.06, "stable_charges": [4, 2, -2], "further_charges_may_be_stable": true, "transition_levels": [{"charges": "+4/+2", "above_valence_band_eV": 0.11, "below_conduction_band_eV": 2.96}, {"charges": "+2/-2", "above_valence_band_eV": 0.65, "below_conduction_band_eV": 2.41}], "formation_energy_with_fermi_level_at_valence_band_top_eV": {"+4": 0.57, "+2": 0.79, "0": 2.39, "-2": 3.39}, "formation_energy_with_fermi_level_in_mid_gap_eV": 0.33, "growth_for_these_energies": {"favours_the_defect": "most", "chemical_potentials_from_elements_at_0_K_eV": {"Mg": -3.35}, "in_equilibrium_with": ["the phases into which the crystal would decompose, in its place", "elemental S", "solid MgS from the Materials Project"]}, "opposite_growth": {"chemical_potentials_from_elements_at_0_K_eV": {"Mg": -1.74}, "in_equilibrium_with": ["the phases into which the crystal would decompose, in its place", "elemental Cd", "solid CdS from the Materials Project", "solid MgS from the Materials Project"], "adds_to_formation_energy_eV": 1.62}}, "structure": {"cell": {"a": 6.436, "b": 11.143, "c": 6.434, "beta": 109.52}, "sites": [["Mg", "2a", 0, 0, 0], ["Mg", "4g", 0, 0.3349, 0], ["Mg", "4h", 0, 0.1674, 0.5], ["Cd", "2d", 0, 0.5, 0.5], ["S", "4i", 0.244, 0, 0.7561], ["S", "8j", 0.2448, 0.1704, 0.2466]], "relaxed_in": "r²SCAN", "starting_structure": "a calculated one from the Alexandria database"}, "ground_state": {"method": "r²SCAN", "program": "our DFT code", "energy_above_hull_meV_per_atom": 26, "magnetic_order": "none"}, "notes_on_the_results": {"notes": ["Charges from +4 to −2 were calculated, in a supercell of 48 atoms whose images lie 9.8 Å apart. There, at one mean-value k-point, away from Γ, VASP relaxed 39 defect structures with PBEsol, and then, with r²SCAN, the best at each charge that the defect held. A relaxation stops, often at its first step in the second functional, once it is predicted to gain under 4 meV more in the first or 8 meV in the second, and that gain is counted. One that runs out of steps may have up to 50 meV left. The size correction (after Kumagai and Oba) uses a static permittivity of 16.6 to 16.9 by axis. Of three sites it is on the one that is lowest at a charge of −2, by 0.01 and 0.03 eV in PBEsol. Its other charges were started only there, and on another site its levels may differ.", "Aligned by the mean electrostatic potential, HSE06's valence-band top lies 0.42 eV below r²SCAN's, and its conduction-band bottom 0.03 eV above r²SCAN's, whose gap is 2.62 eV with the supercell's settings. Unless it is said below, a deep level stays put while those edges move, so its depth changes by that edge's shift.", "The level (+4/+2) is where those two charges cross, but the charge +3 may be stable between them, since no state was found that holds its electron, but with a calculated band mass of 0.37 free-electron masses that would be bound too tightly for a hydrogen-like model. The charge of +2 may not be stable at all, since the state at a charge of +3 may lie lower. The level (+2/−2) takes more than one electron at once (negative U), and there the charge +1 lies at most 1.95 eV higher (as −2 with free holes), 0 lies 0.30 eV higher and −1 lies 0.12 eV higher with its hole self-trapped (and its self-interaction taken out).", "At a charge of −2, its 6 nearest S (at first 2.59 to 2.64 Å away) move about 0.1 Å outwards. At a charge of +2, one S atom nearby moves 2.1 Å, into the empty site, and then has 2 S at 2.11 Å. At a charge of +4, one S atom nearby moves 2.8 Å, into the empty site, and then has 3 S at 2.11 Å.", "At a charge of 0 it or the atoms near it can rearrange, but the best such structure that was found misses being stable by 0.30 eV where it comes nearest: its 6 nearest S (at first 2.59 to 2.64 Å away) move by up to 0.2 Å outwards and 0.6 Å inwards, and two S have formed a bond of 2.15 Å.", "These energies put the crystal 26 meV per atom above its competing phases of other formulas, which is within the functional's error, so it is taken as level with them, which narrows the chemical potentials' range or fixes them.", "The following capture's numbers are only for information, and aren't settled, since one of its two states is never stable. At a charge of −1 the defect can capture an electron from the conduction-band bottom, which frees 2.54 eV. The atoms then move, by 1.8 amu^½ Å in mass-weighted distance, and give 0.62 eV to phonons, so the emission peaks at 1.92 eV. Of that relaxation, 0.27 eV is the correction for the cell's size, mostly for the ions' polarisation beyond it. The motion and its forces are only those within the cell. By the forces that set off that motion, the phonons' mean energy is 32 meV, and so the Huang–Rhys factor is 19. That makes the band 0.33 eV wide at half its height in the cold, and 0.45 eV at 300 K. The two states' parabolas cross 1.5 eV up, which is the classical barrier to capture without light. Any error in HSE06's gap passes into these energies. This capture is at the level (−1/−2), 0.53 eV above the valence-band top and 2.54 eV below the conduction-band bottom. That isn't among the levels above, since the state at a charge of −1 misses being stable by 0.12 eV where it comes nearest. In that state the hole traps itself. 54% of its orbital is on one S. The S's 4 bonds to Mg, of 2.50 to 2.60 Å, lengthen by between 0.04 and 0.30 Å, and its bond to Cd, of 2.63 Å, lengthens by 0.10 Å.", "These further numbers aren't settled. A state at a charge of +3 isn't counted, since this method can't put a further, loosely held hole on the same footing as the trapped first one. If it is counted, then by r²SCAN's own states, at +4, +3, +2, +1, 0 and −2, without the trapped one, the metastable (+4/+3) lies 0.19 eV above the valence-band top.", "With the Fermi level at the valence-band top, the formation energy is 2.86 eV at a charge of −1. By these runs that charge is never stable.", "With the Fermi level less than 1.37 eV below the conduction-band bottom its energy is below zero, so it would form until it had pushed the Fermi level back.", "The level (+4/+2) lies inside r²SCAN's own valence band, and would leave the gap if it moved with that edge to HSE06's. The level (+4/+2) lies so near the valence-band top that the charge +4 may not be stable. At a charge of +4 it has in effect become S on Mg's site beside a vacancy of S. No barrier to that change was calculated, so a plain vacancy may persist, with other levels. Only the nearest neighbours are listed, so longer bonds may be left out. HSE06 often makes so wide a gap too narrow, by a few tenths of an eV or, in the widest, by over 2 eV, so levels may lie further from one edge or both than is given, and one just inside the true gap may be missed. The edges' error also passes into the formation energies of charged states, and of those with a shallow or localised carrier."]}, "run_times": {"this_property": ["Our DFT code, r²SCAN single point (12 atoms, 36 k-points): 10 s on 4 vCPUs (AMD EPYC).", "Our DFT code, HSE06 single point with band energies (12 atoms, 36 k-points, bands at 3 k-points): 44 s on 16 vCPUs (AMD EPYC).", "Our DFT code, r²SCAN single point with band energies (12 atoms, 100 k-points, bands at 4 k-points): 17 s on 4 vCPUs (AMD EPYC).", "Our DFT code, r²SCAN DFPT Γ-point phonons, permittivity and Born charges with their ground state (12 atoms, 80 k-points, further k-points of its own for the field's response): 46 s on 16 vCPUs (AMD EPYC).", "pydefect, finite-size charge corrections, 37 runs: 2 to 4 s each on 4 vCPUs, summing to 86 s.", "Its runs, timed or not, include those on the perfect crystal, and any on an element, but not those behind its hull of competing phases."]}}